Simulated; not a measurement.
{"property": "hyperfine couplings of a paramagnetic defect, as ESR and ENDOR would see them", "host": "α-quartz SiO₂", "formula": "SiO2", "defect": "B on a site of Si", "symbol": "B_Si", "charge": 1, "spin_S": "1", "method": "Every coupling is calculated by DFT, and not measured, in the plane-wave PAW program VASP 6.6.1 (a patched build), with the tensors as in Szász, Hornos, Marsman and Gali (Phys. Rev. B 88, 075202). Each is under its method's name: the screened hybrid HSE06; DD-PBE0, an unscreened hybrid with a share of 1/ε∞ = 0.417 of exact exchange (with ε∞ from r²SCAN in our DFT code); the meta-GGA r²SCAN; or the GGA PBEsol. With less exact exchange a trapped carrier tends to spread further. The cell has 144 sites, on r²SCAN's lattice from our DFT code, with the Γ point alone, a cutoff of 400 eV and the PAW files B, O and Si_GW. The starting structure and the spin came from an earlier search over sites, shapes and spins, in r²SCAN and HSE06 in our DFT code. HSE06 relaxed it at that spin, aiming at forces under 0.05 eV/Å. Each method was then made self-consistent at that one structure and spin, from HSE06's orbitals. The contact term includes VASP's perturbative term for the core's polarisation at B and O, which VASP finds with a GGA's potential in every method. It leaves out the frozen core's polarisation at Si. No zero-field splitting is given, since this method can't give one for spins on heavier atoms or on separate anions. The calculation is scalar-relativistic, with no spin–orbit coupling, and so has no g shift and no orbital term. It has no vibrations either. Nuclear spins, moments and abundances are from EasySpin's table, after Stone (IAEA INDC(NDS)-0658 and 0650).", "lab_check": "For nuclei other than transition-metal guests' own, the method passed its check against 73 measured couplings of 45 centres: HSE06's median error in a coupling's size was 7%, with 65 within 30%. DD-PBE0's was 7%, r²SCAN's 10% and PBEsol's 19%. HSE06's median error in 16 measured quadrupole couplings' sizes was 8%, and 58 of 71 centres had the point group of their source's model. Signs weren't checked, and many of the measured values were read from abstracts or from others' tables. Another 8 measured centres have no finished calculation.", "known_error": "In tests in HSE06 on a few centres, the largest coupling of the atom with the most spin changed by up to 7% in a cell twice as large (5 centres, in SiC, AlN, Si₃N₄ and HfO₂), by up to 3% with a higher cutoff and finer grids (9 centres), and by under 1% when relaxed further (10). In the first two of those tests, weaker couplings changed by up to 11% and 6%. All of those were at the Γ point. For five more centres in smaller cells of InGaZnO₄, In₂O₃ and ZnO, three of them at a mean-value point, the higher cutoff and finer grids changed none by over 4%. In narrower gaps the spin reaches further, and the errors are larger: for Se⁺ in Si, in PBEsol, 512 sites on a mesh changed the nearest Si's coupling by about 20%, and a weaker one by over a factor of two. Each PAW file was tested on a few small radicals or free ions, against all-electron X2C in PySCF in the same functional, with the coupling's operator by our own code. Each isotope below has VASP's error in a for the worst test with s-like spin, and for the worst with pure p or d spin, whose a comes from polarisation alone, where there was such a test. Those errors are percentages of the all-electron HSE06 value, and a positive one lies on the side away from zero. With p or d spin, much of r²SCAN's and PBEsol's difference from HSE06 in a is this error in the core's treatment, so b and the atoms' spins compare the functionals more fairly. The field gradients weren't tested in that way. Quadrupole couplings of B, Zn, Ga, Ge and In may be somewhat off. Searching 61 defects again, with three times the random moves, found a lower state at 7 of their 183 stable charges (4%).", "definitions": "Couplings are for H = S·A·I, with the state's whole spin S, and include the sign of the isotope's magnetic moment. The isotropic part a is the contact term. The axial part b is half of the dipolar principal value of largest size, so an axial tensor has a + 2b along its axis and a − b across it. At g = 2, 28.0 MHz splits a line by 1 mT. Vzz is the electric field gradient's principal value of largest size, and η is |Vxx − Vyy|/|Vzz|. In the methods other than HSE06, b and Vzz are from the principal values whose axes lie nearest to HSE06's. An atom's spin is the net spin, in electrons, of all the space that is nearer to it than to any other atom, so a vacancy's is shared among its neighbours. The parts by angular momentum are those within its PAW sphere, which misses much of a diffuse orbital and can take in some of a neighbour's. Places are in Å from the defect's middle. They and the axes are in the Cartesian frame of the primitive cell below. A small v is a vacancy.", "notes": ["The search met a lower state, at this charge or another, in which the host had rearranged further or another defect had formed. That state wasn't taken as a start.", "DD-PBE0 gathers the spin more tightly, and has a force of 1.2 eV/Å at this structure. In a host that screens so weakly HSE06 can still spread a hole too far."], "structure_in_HSE06": {"in_words": "One B lies on a 4-fold site of Si, with 4 O at 1.41 to 1.47 Å.", "atoms_as_element_x_y_z_spin": ["B 0.00 0.00 0.00 -0.03", "O -0.91 -0.35 1.02 0.34", "O 0.15 -0.96 -1.03 0.34", "O -0.29 1.18 -0.81 0.57", "O 1.17 0.32 0.82 0.57"]}, "spin_on_all_atoms_by_element": {"HSE06": {"B": -0.04, "O": 2.05, "Si": -0.01}, "DD-PBE0": {"B": -0.04, "O": 2.06, "Si": -0.01}, "r²SCAN": {"B": -0.03, "O": 2.06, "Si": -0.03}, "PBEsol": {"B": -0.02, "O": 2.03, "Si": -0.01}}, "isotopes": {"¹¹B": {"I": "3/2", "γ/2π_MHz/T": 13.663, "Q_barn": 0.04059, "natural_abundance_percent": 80.1, "tests_on_radicals": {"with s-like spin": {"all_electron_a_in_HSE06_MHz": 375, "VASP's_error_percent": {"HSE06": 1, "r²SCAN": 2, "PBEsol": 4}}, "with pure p spin": {"all_electron_a_in_HSE06_MHz": -22.0, "VASP's_error_percent": {"HSE06": 99, "r²SCAN": -81, "PBEsol": 5}}, "VASP's_error_in_b_in_HSE06_percent": 2}}, "¹⁷O": {"I": "5/2", "γ/2π_MHz/T": -5.774, "Q_barn": -0.0256, "natural_abundance_percent": 0.038, "tests_on_radicals": {"with s-like spin": {"all_electron_a_in_HSE06_MHz": -275, "VASP's_error_percent": {"HSE06": 3, "r²SCAN": 15, "PBEsol": 6}}, "with pure p spin": {"all_electron_a_in_HSE06_MHz": -58.8, "VASP's_error_percent": {"HSE06": 5, "r²SCAN": 69, "PBEsol": 19}}, "VASP's_error_in_b_in_HSE06_percent": 2}}, "²⁹Si": {"I": "1/2", "γ/2π_MHz/T": -8.465, "natural_abundance_percent": 4.6832, "tests_on_radicals": {"with s-like spin": {"all_electron_a_in_HSE06_MHz": -416, "VASP's_error_percent": {"HSE06": 1, "r²SCAN": -5, "PBEsol": 2}}, "with pure p spin": {"all_electron_a_in_HSE06_MHz": -145, "VASP's_error_percent": {"HSE06": 3, "r²SCAN": -15, "PBEsol": 8}}, "VASP's_error_in_b_in_HSE06_percent": -1}}}, "about_the_shells": "No symmetry was imposed on the runs. The approximate point group has those of the crystal's operations that keep the nearby atoms within 0.07 Å (0.2 Å in a flexible network, if its bonds match), and the main spins and their couplings within 15%, in HSE06 or on a mesh if one was run. Spins and tensors are averaged over it, since the supercell and its k-point often have less symmetry than the defect. Where they split like nuclei by more than that, the group found is too low. A shell is the nuclei of one element that lie about as far from the defect's middle and whose principal values match within about 5% of the largest, by symmetry or by chance. Its values are their mean, and its place, neighbours and axis are those of one of them. Only the defect's own atoms, those with the most spin and the most strongly coupled are given, and none that lies nearly as close to the defect's image in the next cell. The values are for one frozen structure, whose spin can be gathered on fewer atoms than ESR finds. A real centre that hops or tunnels between like distortions shows their average, and one on another of the host's sites may differ.", "approximate_point_group": "C2", "shells": [{"nucleus": "¹¹B", "count": 1, "role": "the defect's own", "place_Å": "0.00 0.00 0.00", "from_the_nearest_atom_with_the_most_spin_Å": 1.47, "neighbours": "4 O at 1.41 to 1.47 Å", "spin_on_each_atom": {"HSE06": -0.035, "DD-PBE0": -0.042, "r²SCAN": -0.032, "PBEsol": -0.02}, "spin_in_its_sphere_in_HSE06": {"s": -0.008, "p": -0.028}, "isotropic_a_MHz": {"HSE06": -18.1, "DD-PBE0": -21.7, "r²SCAN": -17.8, "PBEsol": -12.1}, "core's_part_of_a_in_HSE06_MHz": 2.04, "axial_b_MHz": {"HSE06": 1.06, "DD-PBE0": 1.19, "r²SCAN": 0.95, "PBEsol": 0.94}, "principal_values_in_HSE06_MHz": [-19.7, -18.7, -16.0], "axis_of_b_in_HSE06": "0.25 -0.15 0.96", "quadrupole_coupling_eQVzz/h_MHz": {"HSE06": -0.78, "DD-PBE0": -1.02, "r²SCAN": -0.71, "PBEsol": -0.58}, "η_in_HSE06": 0.28}, {"nucleus": "¹⁷O", "count": 2, "role": "the one with the most spin in HSE06", "place_Å": "-0.29 1.18 -0.81", "neighbours": "1 B at 1.47 Å and 1 Si at 1.69 Å", "spin_on_each_atom": {"HSE06": 0.573, "DD-PBE0": 0.676, "r²SCAN": 0.494, "PBEsol": 0.429}, "spin_in_its_sphere_in_HSE06": {"s": 0.01, "p": 0.483}, "isotropic_a_MHz": {"HSE06": -21.2, "DD-PBE0": -30.2, "r²SCAN": -30.9, "PBEsol": -8.93}, "core's_part_of_a_in_HSE06_MHz": 39.1, "axial_b_MHz": {"HSE06": -46.1, "DD-PBE0": -54.4, "r²SCAN": -39.1, "PBEsol": -31.5}, "principal_values_in_HSE06_MHz": [-113, 25.4, 24.4], "axis_of_b_in_HSE06": "-0.22 0.69 0.69", "quadrupole_coupling_eQVzz/h_MHz": {"HSE06": 9.61, "DD-PBE0": 11.0, "r²SCAN": 8.31, "PBEsol": 7.08}, "η_in_HSE06": 0.71}, {"nucleus": "¹⁷O", "count": 2, "place_Å": "0.15 -0.96 -1.03", "from_the_nearest_atom_with_the_most_spin_Å": 2.2, "neighbours": "1 B at 1.41 Å and 1 Si at 1.66 Å", "spin_on_each_atom": {"HSE06": 0.341, "DD-PBE0": 0.289, "r²SCAN": 0.333, "PBEsol": 0.316}, "spin_in_its_sphere_in_HSE06": {"s": 0.009, "p": 0.294}, "isotropic_a_MHz": {"HSE06": -26.4, "DD-PBE0": -30.7, "r²SCAN": -30.5, "PBEsol": -15.8}, "core's_part_of_a_in_HSE06_MHz": 23.9, "axial_b_MHz": {"HSE06": -26.7, "DD-PBE0": -23.6, "r²SCAN": -24.7, "PBEsol": -21.8}, "principal_values_in_HSE06_MHz": [-79.9, 2.33, -1.75], "axis_of_b_in_HSE06": "0.00 0.83 -0.56", "quadrupole_coupling_eQVzz/h_MHz": {"HSE06": 6.3, "DD-PBE0": 5.88, "r²SCAN": 5.76, "PBEsol": 5.34}, "η_in_HSE06": 0.67}, {"nucleus": "¹⁷O", "count": 2, "place_Å": "-2.10 3.06 -0.92", "from_the_nearest_atom_with_the_most_spin_Å": 2.61, "neighbours": "2 Si at 1.59 to 1.63 Å", "spin_on_each_atom": {"HSE06": 0.049, "DD-PBE0": 0.036, "r²SCAN": 0.066, "PBEsol": 0.069}, "spin_in_its_sphere_in_HSE06": {"s": 0.001, "p": 0.045}, "isotropic_a_MHz": {"HSE06": -2.37, "DD-PBE0": -2.87, "r²SCAN": -3.96, "PBEsol": -1.28}, "core's_part_of_a_in_HSE06_MHz": 3.73, "axial_b_MHz": {"HSE06": -4.59, "DD-PBE0": -3.6, "r²SCAN": -5.77, "PBEsol": -5.62}, "principal_values_in_HSE06_MHz": [-11.5, 2.25, 2.19], "axis_of_b_in_HSE06": "0.69 -0.49 0.54", "quadrupole_coupling_eQVzz/h_MHz": {"HSE06": -5.5, "DD-PBE0": -5.74, "r²SCAN": -5.07, "PBEsol": -5.02}, "η_in_HSE06": 0.34}, {"nucleus": "²⁹Si", "count": 2, "place_Å": "-1.32 2.04 -1.84", "from_the_nearest_atom_with_the_most_spin_Å": 1.69, "neighbours": "4 O at 1.59 to 1.69 Å", "spin_on_each_atom": {"HSE06": -0.008, "DD-PBE0": -0.008, "r²SCAN": -0.009, "PBEsol": -0.005}, "spin_in_its_sphere_in_HSE06": {"s": -0.003, "p": -0.007, "d": -0.001}, "isotropic_a_MHz": {"HSE06": 10.8, "DD-PBE0": 12.4, "r²SCAN": 11.1, "PBEsol": 8.78}, "axial_b_MHz": {"HSE06": -0.41, "DD-PBE0": -0.41, "r²SCAN": -0.29, "PBEsol": -0.32}, "principal_values_in_HSE06_MHz": [11.5, 11.0, 10.0], "axis_of_b_in_HSE06": "0.63 -0.52 0.57"}, {"nucleus": "¹⁷O", "count": 2, "place_Å": "-3.37 0.38 0.62", "from_the_nearest_atom_with_the_most_spin_Å": 3.49, "neighbours": "2 Si at 1.60 to 1.62 Å", "spin_on_each_atom": {"HSE06": 0.022, "DD-PBE0": 0.011, "r²SCAN": 0.035, "PBEsol": 0.041}, "spin_in_its_sphere_in_HSE06": {"s": 0.001, "p": 0.02}, "isotropic_a_MHz": {"HSE06": -2.45, "DD-PBE0": -1.94, "r²SCAN": -3.61, "PBEsol": -2.45}, "core's_part_of_a_in_HSE06_MHz": 1.63, "axial_b_MHz": {"HSE06": -2.09, "DD-PBE0": -1.23, "r²SCAN": -3.1, "PBEsol": -3.38}, "principal_values_in_HSE06_MHz": [-6.63, -0.42, -0.3], "axis_of_b_in_HSE06": "0.75 -0.54 -0.38", "quadrupole_coupling_eQVzz/h_MHz": {"HSE06": -5.41, "DD-PBE0": -5.57, "r²SCAN": -5.02, "PBEsol": -4.94}, "η_in_HSE06": 0.12}, {"nucleus": "²⁹Si", "count": 2, "place_Å": "1.10 -2.09 -1.79", "from_the_nearest_atom_with_the_most_spin_Å": 3.55, "neighbours": "4 O at 1.60 to 1.66 Å", "spin_on_each_atom": {"HSE06": 0.0, "DD-PBE0": 0.001, "r²SCAN": -0.002, "PBEsol": 0.0}, "spin_in_its_sphere_in_HSE06": {"p": -0.002, "d": 0.002}, "isotropic_a_MHz": {"HSE06": 1.79, "DD-PBE0": 1.44, "r²SCAN": 2.49, "PBEsol": 1.31}, "axial_b_MHz": {"HSE06": -0.76, "DD-PBE0": -0.78, "r²SCAN": -0.61, "PBEsol": -0.6}, "principal_values_in_HSE06_MHz": [2.69, 2.39, 0.28], "axis_of_b_in_HSE06": "-0.55 0.55 0.63"}, {"nucleus": "²⁹Si", "count": 2, "place_Å": "-2.35 4.36 0.04", "from_the_nearest_atom_with_the_most_spin_Å": 3.87, "neighbours": "4 O at 1.60 to 1.63 Å", "spin_on_each_atom": {"HSE06": 0.0, "DD-PBE0": 0.0, "r²SCAN": -0.001, "PBEsol": -0.001}, "spin_in_its_sphere_in_HSE06": {"p": -0.001}, "isotropic_a_MHz": {"HSE06": 1.16, "DD-PBE0": 0.88, "r²SCAN": 1.86, "PBEsol": 1.72}, "axial_b_MHz": {"HSE06": -0.14, "DD-PBE0": -0.14, "r²SCAN": -0.14, "PBEsol": -0.14}, "principal_values_in_HSE06_MHz": [1.32, 1.28, 0.88], "axis_of_b_in_HSE06": "-0.45 0.87 0.21"}], "agreement_between_methods": {"about": "Each is against HSE06. The overlap is 1 − Σ|s − s′|/Σ(|s| + |s′|) over all atoms, and is 1 where their spins are the same. The counts and the mean are over the shells above that have a principal value of 5 MHz or more in HSE06, and the mean is of the changes' sizes, in the principal value whose axis lies nearest to that of HSE06's largest.", "DD-PBE0": {"overlap_of_the_atoms'_spins": 0.9, "shells_with_the_same_sign_of_a": "6 of 6", "same_strongest_shell": true, "mean_change_in_the_largest_principal_value_percent": 18}, "r²SCAN": {"overlap_of_the_atoms'_spins": 0.91, "shells_with_the_same_sign_of_a": "6 of 6", "same_strongest_shell": true, "mean_change_in_the_largest_principal_value_percent": 15}, "PBEsol": {"overlap_of_the_atoms'_spins": 0.84, "shells_with_the_same_sign_of_a": "6 of 6", "same_strongest_shell": true, "mean_change_in_the_largest_principal_value_percent": 27}}, "host_crystal": {"space_group": "P3_221", "primitive_cell_Å": ["4.9192 0.0000 0.0000", "-2.4596 4.2602 0.0000", "0.0000 0.0000 5.4160"], "supercell_matrix": [[-2, 1, 0], [-2, -3, 0], [2, 1, 2]], "nearest_image_Å": 13}, "run_times": ["a rough start in PBEsol or PBEsol+U, an HSE06 relaxation, and the couplings in HSE06 and then in the three other methods, in VASP (144 atoms): 6,070 s on 16 vCPUs (AMD EPYC)."]}